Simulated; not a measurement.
{"material": "A free film of brookite (Pbca) TiO2 with (100) faces, 6 layers of cations thick, at +2% biaxial strain, bare", "series": ["A free film of brookite (Pbca) TiO2 with (100) faces, 6 layers of cations thick, bare. What changes is the strain."], "method": "Plane-wave PAW DFT in VASP 6.6.1, with static nuclei and a 600 eV cutoff, on a neutral periodic film of Ti12O24 with 14 Å of vacuum and a dipole correction. It was cut from the crystal's r²SCAN+rVV10 structure (indexed on a cell of 9.167, 5.441 and 5.123 Å at 90.0°, 90.0° and 90.0°), with a face of 5.225 × 5.550 Å at 90.0°. Energies are on a 2×2 k-mesh that is shifted off Γ. Levels are on a 2×2 one with Γ, which can miss a band's edge, and so are HSE06's energies, as differences from r²SCAN+rVV10's. One-shot HSE06 is HSE06's energy and levels on r²SCAN+rVV10's orbitals, without self-consistency. There is no vibrational energy, substrate or electrode. The learned potential PET-MAD, with an electrostatic term of ours, relaxed 366 arrangements of a face on 2 cuts between the layers of cations, with the inside held, and then 18 whole films. It also relaxed 1 start made from the forms that like films take at another thickness or strain, in a smaller cell or in a like compound. With steps from PET-MAD, r²SCAN+rVV10 relaxed 1 structure. No larger cell was searched, and no other phase unless this film or a like one fell into it. Every atom was free, with no symmetry. The other functionals' values are single points on that structure and on its crystal's. By our own marks, a film keeps its phase if at most a twentieth of its middle layers' bonds break, as few are new, and as vectors they lie within 0.35 Å of the crystal's on average. A bond that moves by over 1.2 Å counts as broken.", "known_errors": ["r²SCAN+rVV10's bare surface energies, as means over Wulff shapes, against 17 measured on oxides, nearly all by calorimetry on powders: 28% off on average (our mark is 25%), and 7 are too large in size; the changes between them are 79% off (mark 50%), and 37 of 49 go the right way. This missed our marks. The measurements disagree too: monoclinic ZrO2 has 3.45 J/m² by its heat of solution (Radha et al., 2009), and 1.93 by that of adsorbing water (Drazin and Castro, 2015).", "r²SCAN+rVV10's shifts of the outer atoms, against 18 from diffraction on TiO2, Al2O3, MgO and ZnO: 64% off on average (our mark is 40%), and 12 are too large in size; 16 of 18 have the right sign. This missed our marks.", "The crystals' ionisation energies in HSE06, one-shot or self-consistent, against 9 from photoemission on oxides and GaN: 7% off on average (our mark is 10%), and 3 are too large in size; the changes between them are 71% off (mark 50%), and 24 of 27 go the right way. This missed our marks.", "A search with twice the effort, from another seed, found a lower form, by over 0.02 J/m², in 0 of 40 bare films that keep their phase. The largest gain was 0.00 J/m², or 0% of their mean surface energy.", "The records give the forms so found, but a film with no such start may have missed as much.", "In PBEsol, Quantum ESPRESSO's energies for each area differ from VASP's by 1.1% on average, in 82 of our bare films.", "On average over the 83 of our bare TiO2 films that had both, one-shot HSE06 differs from self-consistent HSE06 by 1.2% in the energy for each area, -0.04 eV (-0.4%) in the ionisation energy and +0.40 eV (+10.1%) in the gap.", "All these functionals put the anatase, brookite and α-PbO₂-type crystals under rutile, but calorimetry has the first two 27 and 7 meV per cation over it (Ranade et al., 2002), so comparisons of TiO2's phases are biased against rutile."], "thickness_at_the_crystal's_density_nm": 1.34, "r²SCAN+rVV10_phase": "Of the 36 bonds that its middle has as cut, it has broken 0, and it has made 0 new. As vectors they lie 0.12 Å from the crystal's. The coordination there is 5.8. So it keeps its phase.", "energies": {"about": "The film's energy over that of its crystal under the same strain, for the area of its two faces, so it's their mean.", "surface_energy_J_per_m2": {"r²SCAN+rVV10": 1.202, "r²SCAN": 0.987, "PBEsol": 0.851, "LDA": 1.04, "one-shot HSE06": 0.802, "HSE06": 0.81, "spread_as_percent_of_the_main_value": 33}, "the_compound's_usual_phase": "rutile (P4₂/mnm)", "the_film's_energy_over_that_phase's_crystal_meV_per_cation": {"r²SCAN+rVV10": 369.5, "r²SCAN": 287.1, "PBEsol": 237.2, "LDA": 323.3, "one-shot HSE06": 226.6, "HSE06": 230.1}, "its_own_crystal's_part_of_that_meV_per_cation": {"r²SCAN+rVV10": 7.0, "r²SCAN": -10.7, "PBEsol": -19.4, "LDA": 9.7, "one-shot HSE06": -15.3, "HSE06": -14.2}}, "r²SCAN+rVV10_stress": {"about": "The film's stress beyond its crystal's, as the mean of its two faces. It's positive where a face would shrink, and x is along the cell's first axis.", "surface_stress_N_per_m": {"xx": -4.52, "yy": -2.07, "xy": 0.0}, "the_crystal's_own_GPa": {"xx": 5.46, "yy": 5.81, "xy": 0.0}}, "levels_eV": {"the_top's_vacuum_over_the_bottom's": {"r²SCAN+rVV10": 0.0, "r²SCAN": 0.0, "PBEsol": 0.0, "LDA": 0.0, "HSE06": 0.0}, "about_the_edges": "Against the vacuum beside each face. The film's own edges are its last filled and first empty levels, wherever in the film they lie. The crystal's edges are those of the bulk, placed by the mean potential at the middle layers' cations, so they leave out surface states and confinement.", "the_film's_own_edges": {"r²SCAN+rVV10": {"top": {"ionisation_energy": 8.13, "electron_affinity": 5.44}, "bottom": {"ionisation_energy": 8.13, "electron_affinity": 5.45}, "gap": 2.68}, "one-shot HSE06": {"top": {"ionisation_energy": 8.82, "electron_affinity": 4.59}, "bottom": {"ionisation_energy": 8.83, "electron_affinity": 4.59}, "gap": 4.23}, "HSE06": {"top": {"ionisation_energy": 8.89, "electron_affinity": 5.05}, "bottom": {"ionisation_energy": 8.89, "electron_affinity": 5.06}, "gap": 3.84}}, "the_crystal's_edges": {"r²SCAN+rVV10": {"top": {"ionisation_energy": 8.04, "electron_affinity": 5.38}, "bottom": {"ionisation_energy": 8.04, "electron_affinity": 5.38}, "gap": 2.66}, "one-shot HSE06": {"top": {"ionisation_energy": 8.72, "electron_affinity": 4.54}, "bottom": {"ionisation_energy": 8.72, "electron_affinity": 4.55}, "gap": 4.18}, "HSE06": {"top": {"ionisation_energy": 8.8, "electron_affinity": 5.0}, "bottom": {"ionisation_energy": 8.81, "electron_affinity": 5.01}, "gap": 3.8}}}, "r²SCAN+rVV10_structure": {"about": "Coordinations are Hoppe's effective ones, with their weighted bond lengths. An anion's charge is Bader's, with its hydrogens'. A face's anions are those down to 1.2 Å under its outer layer of cations.", "space_group_within_0.05_A": "P2_1/c", "its_cut_leaves_two_like_faces": true, "the_crystal": {"coordination": 5.8, "bond_A": 1.953, "bader_charge_e": 2.35, "anions": ["16 O on 3 cations at 1.97 Å, -1.18 e"]}, "layers_of_cations_from_the_top": {"coordination": [4.3, 5.9, 5.8, 5.8, 5.9, 4.3], "bond_A": [1.855, 1.949, 1.954, 1.954, 1.949, 1.854], "bader_charge_e": [2.25, 2.35, 2.35, 2.35, 2.35, 2.25]}, "spacings_between_them_A": [2.214, 2.181, 2.281, 2.181, 2.214], "their_changes_from_the_crystal's_percent": [-4.4, 0.6, -1.5, 0.6, -4.4], "each_face's_anions_and_any_foreign_ones_inside": {"top": ["2 O on 2 cations at 1.83 Å, -1.06 e", "4 O on 3 cations at 1.95 Å, -1.17 e"], "bottom": ["2 O on 2 cations at 1.83 Å, -1.06 e", "4 O on 3 cations at 1.95 Å, -1.17 e"]}, "cell_A": [[5.225, 0.0, 0.0], [0.0, 5.55, 0.0], [0.0, 0.0, 27.1]], "fractional_positions": {"O": "0.4520 0.6576 0.7412; 0.9521 0.8491 0.7412; 0.6803 0.1540 0.6646; 0.1804 0.3523 0.6646; 0.8157 0.6468 0.6632; 0.3158 0.8594 0.6631; 0.0436 0.1119 0.5891; 0.5436 0.3942 0.5891; 0.0447 0.6086 0.5754; 0.5447 0.8975 0.5754; 0.6911 0.6481 0.5027; 0.1911 0.8578 0.5026; 0.3237 0.3578 0.4974; 0.8237 0.1481 0.4973; 0.9701 0.3975 0.4246; 0.4701 0.1086 0.4246; 0.4712 0.6120 0.4109; 0.9712 0.8942 0.4109; 0.1990 0.3594 0.3369; 0.6990 0.1468 0.3368; 0.8344 0.6540 0.3354; 0.3344 0.8523 0.3354; 0.5626 0.3491 0.2588; 0.0627 0.1576 0.2588", "Ti": "0.1664 0.6514 0.7043; 0.6664 0.8550 0.7043; 0.3688 0.1321 0.6226; 0.8689 0.3743 0.6225; 0.8626 0.8852 0.5421; 0.3626 0.6209 0.5421; 0.1522 0.1209 0.4579; 0.6522 0.3852 0.4579; 0.1460 0.6321 0.3775; 0.6459 0.8742 0.3774; 0.8483 0.3551 0.2957; 0.3483 0.1514 0.2957"}}, "run_times": ["a crystal's r²SCAN+rVV10 relaxation in VASP, with steps from PET-MAD, 3 runs (12 to 24 atoms): 394 to 1,115 s each on 16 vCPUs (AMD EPYC, Intel Xeon).", "a search of the faces with the learned potential PET-MAD, 2 runs (36 atoms): 163 to 215 s each on 16 vCPUs (AMD EPYC).", "a film's r²SCAN+rVV10 relaxation in VASP, with steps from PET-MAD (36 atoms): 1,010 s on 16 vCPUs (AMD EPYC).", "relaxations with the learned potential PET-MAD (36 atoms): 40 s on 8 vCPUs (AMD EPYC).", "a film's single points in VASP, in r²SCAN+rVV10, r²SCAN, PBEsol and the LDA, with Bader's charges by critic2 (36 atoms): 779 s on 16 vCPUs (AMD EPYC).", "a film's one-shot HSE06 single point in VASP, after one in r²SCAN+rVV10 (36 atoms): 473 s on 16 vCPUs (AMD EPYC).", "a film's HSE06 single point in VASP, after one in r²SCAN+rVV10 (36 atoms): 3,630 s on 32 vCPUs (AMD EPYC).", "a crystal's single points in VASP, in r²SCAN+rVV10, r²SCAN, PBEsol and the LDA, with Bader's charges by critic2, 3 runs (6 to 24 atoms): 170 to 638 s each on 8 vCPUs (AMD EPYC).", "a crystal's one-shot HSE06 single point in VASP, after one in r²SCAN+rVV10, 3 runs (24 atoms): 167 to 318 s each on 16 vCPUs (AMD EPYC).", "a crystal's HSE06 single point in VASP, after one in r²SCAN+rVV10, 4 runs (6 to 24 atoms): 1,525 to 6,388 s each on 32 vCPUs (AMD EPYC, Intel Xeon).", "a crystal's single points in VASP, in r²SCAN+rVV10, r²SCAN, PBEsol and the LDA, with Bader's charges by critic2 (24 atoms): 640 s on 16 vCPUs (AMD EPYC).", "a crystal's r²SCAN+rVV10 relaxation in VASP, with steps from PET-MAD, 2 runs (6 atoms): 218 to 370 s each on 8 vCPUs (AMD EPYC, Intel Xeon).", "a crystal's one-shot HSE06 single point in VASP, after one in r²SCAN+rVV10 (6 atoms): 351 s on 8 vCPUs (AMD EPYC)."]}